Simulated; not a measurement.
{"kind": "a ferroelectric domain wall", "material": "BaTiO₃", "phase": "the tetragonal perovskite (P4mm), whose non-polar parent is cubic", "condition": "held at its measured room-temperature lattice (doi:10.1107/S090904950900675X)", "wall": "180° wall on (110)", "method": "Plane-wave PAW DFT at 0 K, with no applied field and no zero-point energy, in the DFT code, whose builds are named with the runs below. The main method is r²SCAN+rVV10, on whose forces the structures were relaxed. The periodic cell has 55 sites and two walls, and is 31 Å long. The learned potential PET-MAD proposed some starts and steps.", "no_result": "On relaxing in r²SCAN+rVV10, even a single domain left its structure, once its symmetry was no longer held.", "run_times": ["r²SCAN+rVV10 relaxation of the unit cell, with starts or steps proposed by the learned potential PET-MAD, and its Berry phases, 2 runs (5 atoms): 33 to 39 s each on 8 vCPUs (AMD EPYC).", "r²SCAN+rVV10 relaxations and elastic bands of a clean wall in the DFT code, with starts or steps proposed by the learned potential PET-MAD (55 atoms): 143 s on 8 vCPUs (AMD EPYC).", "r²SCAN relaxation of the unit cell, with starts or steps proposed by the learned potential PET-MAD, and its Berry phases, 2 runs (5 atoms): 33 to 47 s each on 8 vCPUs (AMD EPYC).", "r²SCAN relaxations and elastic bands of a clean wall in the DFT code, with starts or steps proposed by the learned potential PET-MAD (55 atoms): 139 s on 8 vCPUs (AMD EPYC).", "PBEsol relaxation of the unit cell, with starts or steps proposed by the learned potential PET-MAD, and its Berry phases, 2 runs (5 atoms): 21 to 43 s each on 8 vCPUs (AMD EPYC).", "PBEsol relaxations and elastic bands of a clean wall in the DFT code, with starts or steps proposed by the learned potential PET-MAD (55 atoms): 107 s on 8 vCPUs (AMD EPYC)."]}